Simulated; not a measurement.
{"formula": "VO2", "space_group": "P4_2/mnm", "property": "a calculation that gave no result", "of": {"calculation": "magnetocrystalline anisotropy", "settings": {"functional": "r2SCAN", "self-consistent": false}}, "method": {"name": "magnetocrystalline anisotropy, for the crystal as relaxed in r²SCAN+U (U = 1 eV on V)", "program": "dft"}, "notes": ["The remaining notes are on the crystal's structure and ground state.", "A measured crystal that otherwise matches it is reported with a distortion to a lower symmetry, which the calculated one lacks.", "r²SCAN+U can choose the wrong magnetic order, or give one to a crystal that really has none.", "A U can give moments to a compound with one d electron that really has none, as it does the metal SrVO₃, and VO₂, whose ions really pair."], "caution": "The crystal's structure or ground state is in some doubt; see the notes after the results.", "structure": {"cell": {"a": 4.448, "c": 2.997}, "sites": [["V", "2a", 0, 0, 0], ["O", "4f", 0.2985, 0.2985, 0]], "relaxed_in": "r²SCAN+U (U = 1 eV on V)", "starting_structure": "a calculated one from the Alexandria database"}, "ground_state": {"method": "r²SCAN+U", "program": "dft", "energy_above_hull_meV_per_atom": 9, "magnetic_order": "ferromagnetic", "kind_of_order_is_decided_in_this_method": false}, "notes_on_the_results": {"notes": ["The anisotropy is not settled, since r²SCAN loses the gap that the crystal has in its ground state; and since the spins' response to spin–orbit coupling could not be solved in second variation. The finest k-mesh has 96 points, with a smearing of 0.1 eV.", "The remaining notes are on the crystal's structure and ground state.", "The crystal's relaxation began in space group Imma with 12 atoms in the primitive cell, and ended within 0.03 Å of the higher symmetry of space group P4_2/mnm.", "The crystal lies 9 meV per atom above another structure of this formula, one from our own calculations in space group P2_1/c.", "The magnetic order is undecided, since the lowest states are too close to rank with confidence.", "The gap depends on the order: in r²SCAN+U and on the same k-points, another state, with opposed spins and no net moment, has a gap that is 0.41 eV wider.", "A distortion to a lower symmetry strains the crystal by up to 0.3% and shifts atoms by up to 0.08 Å, which is averaged out in the structure that is given."]}, "run_times": {"this_calculation": ["r²SCAN single point with force-theorem magnetic anisotropy, stopped by an error (48 atoms, 45 k-points, spin-polarised): 2.8 min on 16 vCPUs (AMD EPYC).", "r²SCAN single point, 2 runs (48 atoms, spin-polarised): 93 s (45 k-points) and 2.7 min (96 k-points) on 16 vCPUs (AMD EPYC).", "pymatgen, Ewald sums of magnetic dipoles: 1 s on 4 vCPUs (Intel Xeon).", "Together these used 1.9 vCPU-hours."]}}